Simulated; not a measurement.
{"subject": "A step of wet etching: the Si–O bond of Si(OH)F₂–OSiH₃, attacked in water by H₂O₂, keeping its O–O bond, with 3 further water molecules", "context": "The cluster is a free molecule that stands for one site of SiO₂, with no lattice to hold it. The etchant is met in peroxide baths. Clusters and etchants are crossed systematically, so this needn't be a workable etch, and one step's rate isn't a film's etch rate.", "cluster_smiles": "O[Si:1](F)(F)[O:2][SiH3]", "etchant_smiles": "[OH:3]O", "numbered_atoms": "1 is the centre, 2 leaves it, and 3 or an atom like it attacks. Protons on N, O, S and halogens are free to move, so the names are of the starting forms.", "total_charge": 0, "method": {"search": "A learned potential (OrbMol-v2), with a correction for the solvent that we fitted to DFT, searched at random for the complexes, intermediates and saddles, with protons passing directly or by way of the other molecules. It kept only paths on which the named etchant breaks the named bond, though a water may bind the centre too, and which leave the cluster's other bonds whole. So an attack by another of the molecules, on another bond or on a capping group may be faster. Most of that search ran on a quicker network that we taught to copy the potential, which then refined the lowest. All structures are closed shells, so no path by way of radicals, or of the solid's own electrons and holes, was searched.", "structures_and_vibrations": "B3LYP-D4 in PySCF, in a C-PCM continuum of water with SMD's radii (but at least 2 Å for metals), then converged the lowest candidates, followed each saddle downhill to both its ends by relaxations in short steps, and gave the vibrations, by differences of its forces. Its basis is def2-SVP on H to F, and def2-TZVP on heavier atoms without the main groups' f functions, with diffuse functions on N, chalcogens and halogens. Every structure, vibration and energy here is from DFT or beyond. ", "energies": "Final energies are single points by PySCF, in the def2-TZVPD basis with density fitting, in SMD's continuum of water at 25 °C, with SMD18's radii for Br and I and at least 2 Å for each metal. Elements past Kr have def2's scalar-relativistic core potentials, and there is no other relativity, no spin–orbit coupling and no counterpoise correction. The second continuum is C-PCM, with 1.2 times the van der Waals radii (1.32 Å for H, and at least 2.4 Å for metals) and no surface tensions. The values in a vacuum are on the same structures. There most ions with two or more negative charges don't bind their last electrons, which only the basis holds in. CCSD(T) is a composite estimate of its basis limit in a vacuum, with ωB97M-V's solvation energy added: Hartree–Fock in quadruple zeta, MP2's correlation extrapolated from triple and quadruple zeta (both by PySCF), and Psi4's DLPNO-CCSD(T) less its local MP2 in triple zeta, with its normal cut-offs, but for a tight one on pairs and looser ones on triples. The bases are jun-cc-pV(n+d)Z for H, B to F and Al to Cl, cc-pwCVnZ for the d block, and aug-cc-pwCVnZ less its highest diffuse shell for the heavier p block, with core potentials from Cu on. The d block's outer cores and the heavier p block's d shells are correlated, and other cores are frozen. On 14 small reactions of ours, the local approximation was 0.014 eV (0.6% of their mean size) from canonical CCSD(T) on average, and at most 0.04 eV (3%), and bound every complex a little too weakly.", "charges_and_bond_orders": "Charges, Wiberg's bond orders (both in intrinsic atomic orbitals) and frontier levels are ωB97M-V's in SMD. Atoms are numbered by their lines in that point's own structure, and angles are in degrees.", "free_energies": "A free energy adds to each method's energy the zero-point and thermal terms of a rigid rotor and harmonic oscillator, with Grimme's free-rotor entropy for soft modes, at 1 mol/L. Each state is the lowest arrangement that was found for it, with no symmetry number or entropy of conformers, so values are for one bond. Changes of conformer and of hydrogen bonds, the moves of protons away from an intermediate's centre or within the reactants' and products' complexes, and a metal's uptake of water are all taken to be fast.", "barriers_and_rates": "The barrier is the largest rise in free energy along the path, from the separate reactants, their complex, or any intermediate that is reached before that rise's top. B3LYP-D4, with estimated thermal terms, judges which minima off the path are so reached. But where such a minimum seemed deep enough to raise the barrier, and its way in lay within about 30 kJ/mol of that top, ωB97M-V at 25 °C settles it for all methods. Every method's barrier is along the path that is lowest by ωB97M-V, which needn't be its own lowest. Rates are Eyring's, with no tunnelling or recrossing. The continuum is that of pure water at 25 °C at every temperature, which is a rough stand-in for a hot or concentrated bath, and its own entropy is counted in the energy. Bringing molecules together costs a gas's entropy here, so a barrier from the separate reactants probably grows too fast with temperature, by roughly 15 kJ/mol in 100 K, and these rates give no reliable activation energy."}, "known_errors": "These calculations missed their check against measurements, in every method. On 31 measured rates of molecules in water, ωB97M-V's barriers are 13 kJ/mol (17%) off on average, which is over a hundredfold in rate. It orders 49 of 53 clearly different pairs of molecules' rates rightly, but its differences are about as far off as the measured ones are large. Against 19 etch rates of Si, Ge and their compounds, each taken as one site's barrier, it's 27 kJ/mol (30%) off, and orders only 16 of 21 clear pairs rightly, so it doesn't predict selectivities. Its 22 activation energies are 30 kJ/mol (51%) too low on average. No molecule tested an oxidation, fluoride's attack on Si, or any bond of Si or Ge but Si–O, and nothing tested HfO₂, ZrO₂, a low-k film or any III–V compound but AlN. For Si–O bonds, ωB97M-V's barriers are 13 kJ/mol (19%) too high on average for four methylsiloxanes with H₃O⁺ and OH⁻, but 30 (30%) too low against six etch rates of silica. In our own tests, three new searches in place of the one, with an earlier and less thorough way of following them up, moved 102 barriers by 4 kJ/mol (6%) on average, 13 of them by over 10, and by at most 26. Converging and vibrating the structures again in a triple-zeta basis on every atom moved 21 smaller cases' barriers by 1.2 kJ/mol (1.4%) on average, and by at most 4. The forces leave out the grid's response. Adding it, on a finer grid, moved 34 structures' free energies by 0.3 kJ/mol on average (0.4% of a typical barrier), and by at most 3.", "separate_reactants": {"about": "The zero of every level is the cluster alone at 1 mol/L, and the etchant together with its waters at 1 mol/L, each in the continuum.", "cluster": {"centre": "Si2", "centre's_charge": 2.09, "centre's_neighbours": [{"atoms": "Si2–O5", "group": "O(Si), which leaves", "length_ang": 1.585, "bond_order": 0.78, "charge": -1.02, "hydrogen_bonds_accepted": 0}, {"atoms": "Si2–O1", "group": "OH", "length_ang": 1.609, "bond_order": 0.79, "charge": -0.91, "hydrogen_bonds_accepted": 0, "angle_from_the_leaving_atom": 111}, {"atoms": "Si2–F3", "group": "F", "length_ang": 1.598, "bond_order": 0.64, "charge": -0.58, "hydrogen_bonds_accepted": 0, "angle_from_the_leaving_atom": 110}, {"atoms": "Si2–F4", "group": "F", "length_ang": 1.598, "bond_order": 0.64, "charge": -0.58, "hydrogen_bonds_accepted": 0, "angle_from_the_leaving_atom": 110}], "highest_filled_eV": -11.554, "lowest_empty_eV": 0.622, "imaginary_modes_counted_as_real_per_cm": ["61i"]}, "etchant_with_its_waters": {"molecules": "H₂O₂ + 3 H₂O", "highest_filled_eV": -10.452}}, "mechanism": "associative: the centre takes a new group, and the bond breaks afterwards", "lowest_path_found": [{"point": "the reactants' complex", "molecules": "Si₂H₄O₂F₂ + H₂O₂ + 3 H₂O", "free_energy_at_25_C_kJ_per_mol": {"ωB97M-V": 24.3, "PBE0-D3(BJ)": 22.6, "r²SCAN-D4": 17.1, "LC-ωPBE-D3(BJ)": 27.4, "CCSD(T)": 29.9, "ωB97M-V in C-PCM": 24.5}, "energy_without_thermal_terms_by_ωB97M-V_kJ_per_mol": -37.2, "centre": "Si2", "centre's_charge": 2.06, "centre's_neighbours": [{"atoms": "Si2–O5", "group": "O(Si), which leaves", "length_ang": 1.593, "bond_order": 0.77, "charge": -1.02, "hydrogen_bonds_accepted": 0}, {"atoms": "Si2–O1", "group": "OH", "length_ang": 1.603, "bond_order": 0.81, "charge": -0.92, "hydrogen_bonds_accepted": 1, "angle_from_the_leaving_atom": 115}, {"atoms": "Si2–F3", "group": "F", "length_ang": 1.6, "bond_order": 0.64, "charge": -0.58, "hydrogen_bonds_accepted": 0, "angle_from_the_leaving_atom": 111}, {"atoms": "Si2–F4", "group": "F", "length_ang": 1.6, "bond_order": 0.64, "charge": -0.58, "hydrogen_bonds_accepted": 0, "angle_from_the_leaving_atom": 107}]}, {"point": "saddle 1", "what": "Between the two ends of its descents, Si2–O8 forms and H17 moves from O8 to O9.", "unstable_mode_per_cm": "419i", "that_mode_mostly_changes": ["O9–H17", "O8–H17"], "free_energy_at_25_C_kJ_per_mol": {"ωB97M-V": 47.1, "PBE0-D3(BJ)": 43.4, "r²SCAN-D4": 32.4, "LC-ωPBE-D3(BJ)": 46.4, "CCSD(T)": 60.1, "ωB97M-V in C-PCM": 51.0}, "energy_without_thermal_terms_by_ωB97M-V_kJ_per_mol": -13.7, "centre": "Si2", "centre's_charge": 1.97, "centre's_neighbours": [{"atoms": "Si2–O5", "group": "O(Si), which leaves", "length_ang": 1.662, "bond_order": 0.66, "charge": -1.01, "hydrogen_bonds_accepted": 1}, {"atoms": "Si2–O1", "group": "OH", "length_ang": 1.646, "bond_order": 0.76, "charge": -0.91, "hydrogen_bonds_accepted": 0, "angle_from_the_leaving_atom": 120}, {"atoms": "Si2–F3", "group": "F", "length_ang": 1.676, "bond_order": 0.53, "charge": -0.62, "hydrogen_bonds_accepted": 0, "angle_from_the_leaving_atom": 95}, {"atoms": "Si2–F4", "group": "F", "length_ang": 1.633, "bond_order": 0.59, "charge": -0.59, "hydrogen_bonds_accepted": 0, "angle_from_the_leaving_atom": 114}, {"atoms": "Si2–O8", "group": "OH(O)", "length_ang": 1.899, "bond_order": 0.41, "charge": -0.44, "hydrogen_bonds_accepted": 0, "angle_from_the_leaving_atom": 91}], "other_changing_bonds": [{"atoms": "O8–H17", "length_ang": 1.204, "bond_order": 0.42}, {"atoms": "O9–H17", "length_ang": 1.208, "bond_order": 0.41}]}, {"point": "intermediate 1", "what": "an adduct", "molecules": "Si₂H₅O₄F₂⁻ + H₃O⁺ + 2 H₂O", "free_energy_at_25_C_kJ_per_mol": {"ωB97M-V": 42.0, "PBE0-D3(BJ)": 40.6, "r²SCAN-D4": 30.0, "LC-ωPBE-D3(BJ)": 41.3, "CCSD(T)": 54.0, "ωB97M-V in C-PCM": 50.0}, "energy_without_thermal_terms_by_ωB97M-V_kJ_per_mol": -20.7, "centre": "Si2", "centre's_charge": 1.96, "centre's_neighbours": [{"atoms": "Si2–O5", "group": "O(Si), which leaves", "length_ang": 1.652, "bond_order": 0.68, "charge": -1.02, "hydrogen_bonds_accepted": 0}, {"atoms": "Si2–O1", "group": "OH", "length_ang": 1.672, "bond_order": 0.69, "charge": -0.88, "hydrogen_bonds_accepted": 1, "angle_from_the_leaving_atom": 122}, {"atoms": "Si2–F3", "group": "F", "length_ang": 1.705, "bond_order": 0.51, "charge": -0.64, "hydrogen_bonds_accepted": 0, "angle_from_the_leaving_atom": 93}, {"atoms": "Si2–F4", "group": "F", "length_ang": 1.637, "bond_order": 0.6, "charge": -0.6, "hydrogen_bonds_accepted": 0, "angle_from_the_leaving_atom": 120}, {"atoms": "Si2–O7", "group": "O(O)", "length_ang": 1.811, "bond_order": 0.47, "charge": -0.51, "hydrogen_bonds_accepted": 1, "angle_from_the_leaving_atom": 85}]}, {"point": "saddle 2", "what": "Between the two ends of its descents, H19 moves from O9 to O5.", "unstable_mode_per_cm": "458i", "that_mode_mostly_changes": ["O9–H19", "O5–H19"], "free_energy_at_25_C_kJ_per_mol": {"ωB97M-V": 67.0, "PBE0-D3(BJ)": 64.8, "r²SCAN-D4": 52.8, "LC-ωPBE-D3(BJ)": 67.6, "CCSD(T)": 79.7, "ωB97M-V in C-PCM": 69.8}, "energy_without_thermal_terms_by_ωB97M-V_kJ_per_mol": 4.4, "centre": "Si2", "centre's_charge": 1.97, "centre's_neighbours": [{"atoms": "Si2–O5", "group": "OH(Si), which leaves", "length_ang": 1.85, "bond_order": 0.43, "charge": -0.9, "hydrogen_bonds_accepted": 0}, {"atoms": "Si2–O1", "group": "OH", "length_ang": 1.662, "bond_order": 0.71, "charge": -0.88, "hydrogen_bonds_accepted": 1, "angle_from_the_leaving_atom": 91}, {"atoms": "Si2–F3", "group": "F", "length_ang": 1.657, "bond_order": 0.56, "charge": -0.62, "hydrogen_bonds_accepted": 0, "angle_from_the_leaving_atom": 177}, {"atoms": "Si2–F4", "group": "F", "length_ang": 1.637, "bond_order": 0.59, "charge": -0.58, "hydrogen_bonds_accepted": 0, "angle_from_the_leaving_atom": 87}, {"atoms": "Si2–O8", "group": "O(O)", "length_ang": 1.694, "bond_order": 0.66, "charge": -0.57, "hydrogen_bonds_accepted": 0, "angle_from_the_leaving_atom": 83}], "other_changing_bonds": [{"atoms": "O5–H19", "length_ang": 1.174, "bond_order": 0.45}, {"atoms": "O9–H19", "length_ang": 1.248, "bond_order": 0.38}]}, {"point": "intermediate 2", "what": "an adduct", "molecules": "Si₂H₆O₄F₂ + 3 H₂O", "free_energy_at_25_C_kJ_per_mol": {"ωB97M-V": 66.3, "PBE0-D3(BJ)": 66.3, "r²SCAN-D4": 56.9, "LC-ωPBE-D3(BJ)": 68.5, "CCSD(T)": 77.1, "ωB97M-V in C-PCM": 69.1}, "energy_without_thermal_terms_by_ωB97M-V_kJ_per_mol": -0.1, "centre": "Si2", "centre's_charge": 1.97, "centre's_neighbours": [{"atoms": "Si2–O5", "group": "OH(Si), which leaves", "length_ang": 1.867, "bond_order": 0.41, "charge": -0.85, "hydrogen_bonds_accepted": 0}, {"atoms": "Si2–O1", "group": "OH", "length_ang": 1.661, "bond_order": 0.71, "charge": -0.89, "hydrogen_bonds_accepted": 1, "angle_from_the_leaving_atom": 89}, {"atoms": "Si2–F3", "group": "F", "length_ang": 1.66, "bond_order": 0.57, "charge": -0.62, "hydrogen_bonds_accepted": 0, "angle_from_the_leaving_atom": 175}, {"atoms": "Si2–F4", "group": "F", "length_ang": 1.637, "bond_order": 0.58, "charge": -0.58, "hydrogen_bonds_accepted": 0, "angle_from_the_leaving_atom": 85}, {"atoms": "Si2–O8", "group": "O(O)", "length_ang": 1.687, "bond_order": 0.67, "charge": -0.57, "hydrogen_bonds_accepted": 0, "angle_from_the_leaving_atom": 83}]}, {"point": "saddle 3", "what": "Between the two ends of its descents, Si2–O5 breaks.", "unstable_mode_per_cm": "143i", "that_mode_mostly_changes": ["Si2–O5"], "free_energy_at_25_C_kJ_per_mol": {"ωB97M-V": 67.1, "PBE0-D3(BJ)": 71.9, "r²SCAN-D4": 61.8, "LC-ωPBE-D3(BJ)": 75.1, "CCSD(T)": 76.0, "ωB97M-V in C-PCM": 68.1}, "energy_without_thermal_terms_by_ωB97M-V_kJ_per_mol": 5.5, "centre": "Si2", "centre's_charge": 2.0, "centre's_neighbours": [{"atoms": "Si2–O5", "group": "OH(Si), which leaves", "length_ang": 2.24, "bond_order": 0.22, "charge": -0.86, "hydrogen_bonds_accepted": 0}, {"atoms": "Si2–O1", "group": "OH", "length_ang": 1.61, "bond_order": 0.82, "charge": -0.93, "hydrogen_bonds_accepted": 0, "angle_from_the_leaving_atom": 88}, {"atoms": "Si2–F3", "group": "F", "length_ang": 1.614, "bond_order": 0.61, "charge": -0.58, "hydrogen_bonds_accepted": 0, "angle_from_the_leaving_atom": 78}, {"atoms": "Si2–F4", "group": "F", "length_ang": 1.63, "bond_order": 0.59, "charge": -0.61, "hydrogen_bonds_accepted": 0, "angle_from_the_leaving_atom": 173}, {"atoms": "Si2–O8", "group": "O(O)", "length_ang": 1.674, "bond_order": 0.67, "charge": -0.57, "hydrogen_bonds_accepted": 0, "angle_from_the_leaving_atom": 77}]}, {"point": "the products' complex", "molecules": "SiH₂O₃F₂ + SiH₄O + 3 H₂O", "free_energy_at_25_C_kJ_per_mol": {"ωB97M-V": 52.1, "PBE0-D3(BJ)": 48.1, "r²SCAN-D4": 41.6, "LC-ωPBE-D3(BJ)": 56.5, "CCSD(T)": 57.3, "ωB97M-V in C-PCM": 51.1}, "energy_without_thermal_terms_by_ωB97M-V_kJ_per_mol": -6.2, "centre": "Si2", "centre's_charge": 2.06, "centre's_neighbours": [{"atoms": "Si2–O5", "group": "OH(Si), which leaves", "length_ang": 3.829, "bond_order": 0, "charge": -0.89, "hydrogen_bonds_accepted": 1}, {"atoms": "Si2–O1", "group": "OH", "length_ang": 1.591, "bond_order": 0.85, "charge": -0.93, "hydrogen_bonds_accepted": 0}, {"atoms": "Si2–F3", "group": "F", "length_ang": 1.594, "bond_order": 0.65, "charge": -0.57, "hydrogen_bonds_accepted": 0}, {"atoms": "Si2–F4", "group": "F", "length_ang": 1.596, "bond_order": 0.64, "charge": -0.57, "hydrogen_bonds_accepted": 0}, {"atoms": "Si2–O8", "group": "O(O)", "length_ang": 1.649, "bond_order": 0.69, "charge": -0.58, "hydrogen_bonds_accepted": 0}]}], "barrier": {"at_25_C_kJ_per_mol": {"ωB97M-V": 67.1, "PBE0-D3(BJ)": 71.9, "r²SCAN-D4": 61.8, "LC-ωPBE-D3(BJ)": 75.1, "CCSD(T)": 79.7, "ωB97M-V in C-PCM": 69.8}, "range_over_the_methods_kJ_per_mol": 17.9, "that_range_as_percent_of_ωB97M-V's_barrier": 27, "by_ωB97M-V_it_runs": "from the separate reactants to saddle 3", "its_parts_by_ωB97M-V_kJ_per_mol": {"energy_in_a_vacuum": 19.9, "the_continuum": -14.4, "zero_point_energy": 6.4, "thermal_enthalpy": -2.3, "minus_T_times_entropy": 57.6}, "the_same_rise_by_the_structures'_B3LYP-D4_kJ_per_mol": 68.4}, "rates": [{"celsius": 25, "barrier_by_ωB97M-V_kJ_per_mol": 67.1, "log10_of_the_rate_per_second_with_1_mol_per_L_of_etchant": {"ωB97M-V": 1.0, "PBE0-D3(BJ)": 0.2, "r²SCAN-D4": 2.0, "LC-ωPBE-D3(BJ)": -0.4, "CCSD(T)": -1.2, "ωB97M-V in C-PCM": 0.6}, "log10_of_the_dilute_rate_constant_from_the_separate_reactants_by_ωB97M-V_L_per_mol_s": 1.0}, {"celsius": 80, "barrier_by_ωB97M-V_kJ_per_mol": 79.0, "log10_of_the_rate_per_second_with_1_mol_per_L_of_etchant": {"ωB97M-V": 1.2, "PBE0-D3(BJ)": 0.7, "r²SCAN-D4": 2.1, "LC-ωPBE-D3(BJ)": 0.2, "CCSD(T)": -0.7, "ωB97M-V in C-PCM": 0.8}}], "another_path": {"mechanism": "associative: the centre takes a new group, and the bond breaks afterwards", "points": ["the reactants' complex", "saddle 1", "intermediate 1", {"point": "saddle 4", "what": "Between the two ends of its descents, Si2–O5 breaks and H19 moves from O9 to O5.", "unstable_mode_per_cm": "92i", "that_mode_mostly_changes": ["Si2–O5"], "free_energy_at_25_C_kJ_per_mol": {"ωB97M-V": 69.3, "PBE0-D3(BJ)": 72.8, "r²SCAN-D4": 63.9, "LC-ωPBE-D3(BJ)": 75.6, "CCSD(T)": 78.5, "ωB97M-V in C-PCM": 69.8}, "energy_without_thermal_terms_by_ωB97M-V_kJ_per_mol": 18.0, "centre": "Si2", "centre's_charge": 2.02, "centre's_neighbours": [{"atoms": "Si2–O5", "group": "OH(Si), which leaves", "length_ang": 2.327, "bond_order": 0.19, "charge": -0.88, "hydrogen_bonds_accepted": 0}, {"atoms": "Si2–O1", "group": "OH", "length_ang": 1.622, "bond_order": 0.79, "charge": -0.9, "hydrogen_bonds_accepted": 0, "angle_from_the_leaving_atom": 82}, {"atoms": "Si2–F3", "group": "F", "length_ang": 1.617, "bond_order": 0.61, "charge": -0.6, "hydrogen_bonds_accepted": 0, "angle_from_the_leaving_atom": 177}, {"atoms": "Si2–F4", "group": "F", "length_ang": 1.605, "bond_order": 0.62, "charge": -0.57, "hydrogen_bonds_accepted": 0, "angle_from_the_leaving_atom": 79}, {"atoms": "Si2–O8", "group": "O(O)", "length_ang": 1.665, "bond_order": 0.68, "charge": -0.57, "hydrogen_bonds_accepted": 0, "angle_from_the_leaving_atom": 78}], "other_changing_bonds": [{"atoms": "O5–H19", "length_ang": 1.021, "bond_order": 0.66}, {"atoms": "O9–H19", "length_ang": 1.562, "bond_order": 0.17}]}, "the products' complex"], "barrier_at_25_C_kJ_per_mol": {"ωB97M-V": 69.3, "PBE0-D3(BJ)": 72.8, "r²SCAN-D4": 63.9, "LC-ωPBE-D3(BJ)": 75.6, "CCSD(T)": 78.5, "ωB97M-V in C-PCM": 69.8}}, "net_reaction": {"about": "That bond's reaction with the neutral reagent, between separate molecules in the continuum with no explicit water, each at 1 mol/L but for water, which is pure. Against eight measured equilibria, ωB97M-V's net reactions are 28 kJ/mol (109%) too favourable for the four in which HF replaces a borate's OH, and 6 (47%) off on average for the rest.", "smiles": "OO + O[Si](F)(F)O[SiH3] >> OO[Si](O)(F)F + O[SiH3]", "free_energy_at_25_C_kJ_per_mol": {"ωB97M-V": 36.4, "PBE0-D3(BJ)": 38.0, "r²SCAN-D4": 32.7, "LC-ωPBE-D3(BJ)": 41.5, "CCSD(T)": 37.6, "ωB97M-V in C-PCM": 36.3}, "energy_without_thermal_terms_by_ωB97M-V_kJ_per_mol": 40.2}, "starts_in_the_search": 9844, "series": ["Si–OSiH₃, with OH or F on the centre, in which what changes is the number of F groups on the centre", "Si(OH)F₂–OSiH₃ with each etchant"], "structures_ang": {"the separate cluster": ["O -1.799 0.250 1.042", "Si -0.204 0.268 1.256", "F 0.288 1.692 1.790", "F 0.234 -0.749 2.408", "O 0.548 -0.094 -0.092", "Si 0.784 -0.392 -1.704", "H -2.414 0.453 1.764", "H -0.520 -0.711 -2.328", "H 1.712 -1.537 -1.819", "H 1.371 0.819 -2.318"], "the reactants' complex": ["O 1.404 -0.067 -0.975", "Si 0.438 0.129 -2.239", "F -0.012 1.657 -2.380", "F 1.267 -0.173 -3.574", "O -0.832 -0.833 -2.260", "Si -2.348 -1.324 -1.813", "O 1.842 1.814 0.795", "O 0.665 2.630 0.945", "O -1.259 0.794 0.560", "O 1.730 0.312 2.975", "O 0.312 -1.362 1.315", "H 1.587 0.683 -0.326", "H -2.806 -2.279 -2.846", "H -3.255 -0.157 -1.763", "H -2.282 -1.997 -0.498", "H 1.890 1.307 1.664", "H -0.083 1.979 0.799", "H -0.871 -0.027 0.939", "H -2.074 0.951 1.061", "H 2.574 -0.065 3.269", "H 1.258 -0.425 2.520", "H 0.070 -2.299 1.366", "H 0.786 -1.248 0.467"], "saddle 1": ["O 2.855 0.986 0.567", "Si 1.968 0.050 -0.456", "F 2.875 0.534 -1.780", "F 2.256 -1.521 -0.795", "O 0.528 0.621 -1.060", "Si 0.136 1.206 -2.571", "O 0.790 0.131 2.154", "O 1.086 -0.722 1.039", "O -0.632 -2.413 0.979", "O -1.347 1.168 0.909", "O -2.869 -1.093 0.884", "H 2.539 0.987 1.486", "H -1.322 1.460 -2.534", "H 0.447 0.200 -3.611", "H 0.853 2.470 -2.852", "H -0.042 0.599 1.862", "H 0.228 -1.564 0.982", "H -0.545 -2.951 0.174", "H -1.539 -1.955 0.935", "H -1.589 2.105 0.974", "H -0.802 1.080 0.096", "H -2.479 -0.187 0.929", "H -3.396 -1.190 1.693"], "intermediate 1": ["O 0.205 -1.090 -1.804", "Si 0.355 0.566 -1.629", "F 1.935 0.553 -2.270", "F -0.138 1.508 -2.873", "O 0.848 1.256 -0.211", "Si 2.273 1.682 0.497", "O -1.303 0.662 -0.907", "O -2.328 0.138 -1.780", "O -0.146 0.043 3.167", "O -1.729 -0.625 1.221", "O -0.857 -2.745 0.088", "H 0.971 -1.512 -2.222", "H 2.952 2.750 -0.275", "H 3.176 0.511 0.619", "H 1.949 2.189 1.851", "H -1.558 -0.013 0.398", "H -2.812 0.946 -2.026", "H 0.049 0.994 3.182", "H 0.722 -0.387 3.093", "H -1.557 -3.297 -0.296", "H -1.094 -0.349 1.967", "H -1.434 -1.548 0.879", "H -0.477 -2.231 -0.669"], "saddle 2": ["O 1.031 0.932 1.094", "Si 0.743 -0.704 1.145", "F 2.364 -1.046 1.181", "F 0.509 -1.413 2.602", "O -1.084 -0.413 1.109", "Si -2.255 -0.807 2.250", "O 1.489 -1.842 -1.174", "O 0.403 -1.603 -0.251", "O -1.713 0.437 -1.069", "O 0.484 0.294 -2.551", "O 2.137 1.975 -1.247", "H 0.245 1.496 1.148", "H -3.532 -0.326 1.678", "H -2.299 -2.270 2.452", "H -1.964 -0.112 3.522", "H 1.248 -1.182 -1.872", "H 1.121 0.971 -2.194", "H -1.978 1.369 -1.002", "H -1.418 0.005 0.064", "H 0.424 0.448 -3.507", "H -0.909 0.409 -1.676", "H 1.878 1.639 -0.360", "H 3.074 1.743 -1.342"], "intermediate 2": ["O 1.387 -0.693 -1.009", "Si 1.174 0.921 -0.680", "F 2.759 1.207 -0.282", "F 1.259 1.980 -1.926", "O -0.617 0.739 -1.177", "Si -1.389 1.377 -2.549", "O 1.375 1.492 1.929", "O 0.495 1.399 0.788", "O -2.041 -0.670 0.299", "O 0.027 -2.305 0.828", "O 0.773 -0.857 3.065", "H 2.307 -0.991 -0.929", "H -1.419 2.850 -2.461", "H -2.756 0.819 -2.490", "H -0.680 0.919 -3.759", "H 1.154 0.639 2.405", "H -1.415 -1.383 0.588", "H -2.286 -0.190 1.107", "H -1.229 0.157 -0.524", "H 0.560 -1.909 0.102", "H 0.071 -3.266 0.714", "H -0.007 -0.790 3.638", "H 0.496 -1.445 2.324"], "saddle 3": ["O 1.450 0.513 1.392", "Si 1.376 -1.061 1.063", "F 0.790 -2.054 2.193", "F 2.944 -1.442 1.289", "O -0.832 -0.801 0.790", "Si -2.003 -0.938 1.976", "O 2.287 -1.370 -1.338", "O 1.130 -1.618 -0.496", "O -1.197 0.771 -1.291", "O 1.027 0.461 -2.890", "O -0.485 2.288 0.909", "H 0.691 1.141 1.239", "H -1.514 -0.307 3.223", "H -3.219 -0.245 1.491", "H -2.290 -2.369 2.216", "H 1.899 -0.703 -1.967", "H 1.514 1.296 -2.990", "H -0.454 0.672 -1.936", "H -1.039 -0.272 -0.037", "H 0.856 0.161 -3.798", "H -2.017 0.760 -1.807", "H -0.811 1.958 0.042", "H -0.104 3.160 0.728"], "the products' complex": ["O 1.783 1.194 1.573", "Si 2.045 -0.370 1.439", "F 3.509 -0.657 2.001", "F 1.064 -1.261 2.327", "O -1.585 -0.094 0.254", "Si -2.274 -1.035 1.431", "O 2.745 -0.316 -0.969", "O 1.865 -1.039 -0.057", "O -1.008 -0.950 -2.234", "O 0.900 1.103 -2.159", "O -0.189 2.183 0.203", "H 1.024 1.645 1.082", "H -2.027 -0.346 2.716", "H -3.738 -1.164 1.213", "H -1.675 -2.391 1.442", "H 2.069 0.255 -1.471", "H 0.212 0.419 -2.311", "H -0.606 -1.833 -2.284", "H -1.419 -0.465 -0.651", "H 0.533 1.650 -1.432", "H -1.742 -0.968 -2.868", "H -0.640 2.997 0.472", "H -0.847 1.443 0.283"], "saddle 4": ["O 1.778 1.550 1.531", "Si 1.794 -0.067 1.408", "F 3.385 -0.314 1.563", "F 1.291 -0.932 2.664", "O -0.509 0.237 1.276", "Si -1.664 -0.542 2.190", "O 2.509 -0.691 -0.993", "O 1.431 -0.827 -0.028", "O -1.172 0.956 -1.114", "O 1.283 1.196 -2.464", "O -2.288 -1.451 -1.854", "H 0.905 1.971 1.507", "H -1.545 -2.013 2.049", "H -1.476 -0.159 3.606", "H -3.001 -0.110 1.715", "H 2.112 -0.014 -1.610", "H 1.694 2.070 -2.363", "H -1.581 0.123 -1.452", "H -0.769 0.540 0.337", "H 1.236 1.049 -3.423", "H -0.340 1.064 -1.625", "H -3.222 -1.506 -1.596", "H -1.851 -2.135 -1.321"]}, "run_times": ["search by a learned potential (OrbMol-v2) plus a model of solvation, 2 runs (13 to 23 atoms): 121 to 1,201 s each on 16 vCPUs (AMD EPYC).", "convergence of saddles, with the descents to their ends, by B3LYP-D4 in C-PCM water, in PySCF, 4 runs (23 atoms): 362 to 935 s each on 8 vCPUs (AMD EPYC, Intel Xeon).", "relaxation of the lowest candidates by B3LYP-D4 in C-PCM water, in PySCF, 4 runs (23 atoms): 286 to 439 s each on 8 vCPUs (AMD EPYC, Intel Xeon).", "vibrations by B3LYP-D4 in C-PCM water, in PySCF, 8 runs (23 atoms): 506 to 981 s each on 16 vCPUs (AMD EPYC, Intel Xeon).", "def2-TZVPD single points in PySCF, in four functionals in SMD water, and in ωB97M-V also in C-PCM and a vacuum, 14 runs (4 to 23 atoms): 22 to 918 s each on 4 vCPUs (AMD EPYC, Intel Xeon).", "search by a learned potential (OrbMol-v2) plus a model of solvation, 4 runs (4 to 10 atoms): 18 to 237 s each on 4 vCPUs (AMD EPYC, Intel Xeon).", "relaxation of the lowest candidates by B3LYP-D4 in C-PCM water, in PySCF, 5 runs (4 to 13 atoms): 17 to 294 s each on 4 vCPUs (AMD EPYC, Intel Xeon).", "vibrations by B3LYP-D4 in C-PCM water, in PySCF, 5 runs (4 to 13 atoms): 13 to 184 s each on 4 vCPUs (AMD EPYC, Intel Xeon)."]}